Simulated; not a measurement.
{"step": "SiH3OC(CH3)(CHC(CH3)(O))* → SiH2OC(CH3)(CHC(CH3)(O))* + H*", "face": "MnP-type RhSi(011)", "about": "Part of a network of reactions for the thermal atomic layer deposition of RhSi on itself. The slab was cut from the crystal at rev-vdW-DF2's lattice (a = 5.570, b = 3.107, c = 6.393 Å), and is 7.0 Å thick, with its lowest 50% of atoms held and Si outermost. In rev-vdW-DF2 it had the lowest surface energy of 38 endings of 9 low-index faces that aren't polar, each in its smallest cell, at chemical potentials midway between those of the film's equilibria with its two neighbouring solids. In rev-vdW-DF2's tests of this slab with Cl, CO and an adatom, a finer k-mesh than the energies' moved an energy of adsorption by up to 0.02 eV (1.2%), and more held layers by 0.05 eV (3.8%), where the percentages are of those energies' mean size. The film is taken to be this form of the crystal, though it may grow in another, or be amorphous.", "method": "Plane-wave PAW DFT in our DFT code. rev-vdW-DF2 made the structures and vibrations, from starts that learned potentials proposed, and r²SCAN+rVV10, optB88-vdW and RPBE are single points on those structures. optB88-vdW is close kin to rev-vdW-DF2, so their agreement shows little, and RPBE has no dispersion, so it binds large fragments too weakly. A star marks what is adsorbed. Each fragment is alone in its cell on a clean face, where a film that grows is crowded and rough. Energies are electronic, with no zero-point energy unless they say so. The slab is Rh48Si48, with its lowest 48 atoms held, in a cell of 1.58 nm² by 25 Å, with a dipole correction. Its k-mesh is 2×2 shifted for structures and 2×2 shifted for energies, which are extrapolated from a Gaussian smearing of 0.2 eV. Each energy had a search for lower electronic states. rev-vdW-DF2's also tested for a magnet, and the other methods have spin only where it found one. Wavenumbers are with the slab held still, so by the reduced mass the stretch of a bond to one of its atoms is too low, by up to about half where that atom is much the lighter. Reactants and products are each at their lowest found, and apart, from runs that aren't among those timed here. For a metal complex that any cycle doses, a whole silane, H2, O2, O3 and N2O, that is only among the forms in which it lands from the gas. Free molecules and solids were relaxed in rev-vdW-DF2 too, in cells and meshes of their own, and each method has one cutoff for them and the slab. Atoms count as bonded within 1.22 times the sum of their covalent radii plus 0.1 Å, and hollows of different stacking aren't told apart.", "search": "The learned potential PET-MAD began 18 scans and 40 guesses with the bonds half made, and refined the lowest, which it also tried at 24 other places. Another learned potential climbed from 32 copies of the lowest tops. DFT tried 2 of the lowest paths, and a lower one may exist. Moves between sites and conformers are taken to be faster than the step. One calculator jumped between all these structures, which is the likely cause of any warning on its trajectory's energy.", "known_errors": ["Against 15 barriers of small molecules on Ru, Rh, Ir and NiAl, derived from measurements (three are those of functionals that match molecular beams, one of them RPBE), the mean absolute error was 0.41 eV (46% of the mean size) in rev-vdW-DF2, 0.50 (55%) in r²SCAN+rVV10, 0.35 (39%) in optB88-vdW and 0.16 (18%) in RPBE. On average rev-vdW-DF2 put the 7 from the gas 0.56 eV (77%) too low, the 5 splittings on the surface 0.29 eV (31%) too low and the 3 recombinations 0.28 eV (22%) too high. In rev-vdW-DF2, 29 differences between them of over 0.2 eV (0.87 on average) were 58% off, and 86% had the right sign. So rev-vdW-DF2 missed our pass mark (0.2 eV and 25%, with differences under 50% off and 85% right in sign). RPBE met it. Trends between faces are barely tested. No measured case had a halogen, a precursor or a large ligand, or was on Mo or a silicide.", "A random 162 steps were searched again on PET-MAD alone, about three times as hard and from another seed. In rev-vdW-DF2 its top was over 0.1 eV lower (about 14% of a typical barrier) in 24, and that much higher in 11. Only 10 of the lower ones were converged saddles that lead to the products, and those were at most 0.5 eV lower.", "As a test of the program alone, VASP made r²SCAN+rVV10 single points on the same structures for 1099 steps of smaller fragments without spin. Its barriers differed from our DFT code's by a mean 0.004 eV (0.6% of their mean size), and by at most 0.03."], "outcome": "The top is a saddle that was converged on DFT's forces, with a negative curvature along its mode. DFT relaxations from its two sides gave the structures before and after it. Those could stop at 0.05 eV/Å, so either may be a shelf and no true minimum. The saddle's mode hardly changes the reacting Si–H distance, so it's mainly another motion, such as a turn, a slide or an approach to the slab.", "top_above_the_reactants_eV": {"rev-vdW-DF2": 0.05, "r²SCAN+rVV10": 0.07, "optB88-vdW": 0.05, "RPBE": 0.03, "range": "0.04 eV, of values near zero (0.02 eV without RPBE)"}, "top_above_the_free_molecule_eV": {"rev-vdW-DF2": -1.84, "r²SCAN+rVV10": -2.06, "optB88-vdW": -2.02, "RPBE": -0.27, "range": "1.79 eV, 116% of their mean size (0.22 eV without RPBE)", "signs": "agree"}, "reaction_energy_eV": {"rev-vdW-DF2": -1.58, "r²SCAN+rVV10": -1.79, "optB88-vdW": -1.41, "RPBE": -1.45, "range": "0.38 eV, 24% of their mean size (0.38 eV without RPBE)", "signs": "agree"}, "rates": {"about": "By transition-state theory, at kT/h over the highest in free energy of the top and the two sides, with no tunnelling, diffusion or count of equivalent paths. Where two fragments meet, a constant is per site, and is to be multiplied by both coverages. The adsorbate's atoms vibrate harmonically on a rigid slab, with imaginary modes and those under 50 cm⁻¹ raised to that, which understates the entropy of what is loosely bound.", "°C": [200, 300, 400], "forward": {"rev-vdW-DF2_zero_point_change_to_the_top_eV": -0.01, "rev-vdW-DF2_prefactor_over_the_top_at_300_°C_per_s": "3.7e+12", "log10_rate_constant_per_s": {"rev-vdW-DF2": [12.1, 12.2, 12.3], "r²SCAN+rVV10": [12.0, 12.1, 12.2], "optB88-vdW": [12.1, 12.2, 12.3], "RPBE": [12.4, 12.4, 12.5], "range": [0.4, 0.3, 0.3], "range_without_RPBE": [0.1, 0.1, 0.1]}}, "backward": {"rev-vdW-DF2_zero_point_change_to_the_top_eV": -0.02, "rev-vdW-DF2_prefactor_over_the_top_at_300_°C_per_s": "5.2e+13", "log10_rate_constant_per_s": {"rev-vdW-DF2": [-3.6, -0.5, 1.6], "r²SCAN+rVV10": [-6.0, -2.5, 0.0], "optB88-vdW": [-1.7, 1.1, 3.0], "RPBE": [-1.9, 0.9, 2.8], "range": [4.3, 3.6, 3.0], "range_without_RPBE": [4.3, 3.6, 3.0]}}, "from_the_gas": {"about": "Of an ideal gas that is trapped at every collision, and then either leaves or takes this step, on 15 sites a nm².", "collisions_per_site_and_s_at_10_Pa": [7100.0, 6400.0, 5900.0], "log10_chance_per_collision": {"rev-vdW-DF2": [0.0, 0.0, 0.0], "r²SCAN+rVV10": [0.0, 0.0, 0.0], "optB88-vdW": [0.0, 0.0, 0.0], "RPBE": [-3.9, -4.4, -4.6], "range": [3.9, 4.4, 4.6], "range_without_RPBE": [0.0, 0.0, 0.0]}}}, "in_rev-vdW-DF2": {"apart": {"SiH3OC(CH3)(CHC(CH3)(O))*": "O to 1 Si; C to 1 Si", "SiH2OC(CH3)(CHC(CH3)(O))*": "O to 1 Si; C to 1 Si; Si to 2 Rh; H to 1 Rh", "H*": "H to 1 Si"}, "along_the_path": {"before": {"eV_against_the_top_on_the_structures_mesh": -0.04, "parting_Si15–H17_Å": 1.54, "bonded": "O to 1 Si; C to 1 Si"}, "top": {"eV_against_the_top_on_the_structures_mesh": 0.0, "parting_Si15–H17_Å": 1.54, "bonded": "O to 1 Si; C to 1 Si"}, "after": {"eV_against_the_top_on_the_structures_mesh": -0.77, "parting_Si15–H17_Å": 2.28, "bonded": "O to 1 Si; C to 1 Si; Si to 1 Rh and 1 Si; H to 2 Rh; H to 1 Si"}}, "at_the_top": {"bonds_to_the_slab_Å": {"O6–Si(s)": [1.69], "C9–Si(s)": [1.99]}, "own_bonds_Å": {"C1–C5": 1.49, "C5–O6": 1.39, "C5–C7": 1.35, "C7–C9": 1.5, "C9–C10": 1.53, "C9–O14": 1.45, "O14–Si15": 1.65, "Si15–H16": 1.5, "Si15–H17": 1.54, "Si15–H18": 1.49}, "bader_charge_e": -1.33, "bader_charges_e": {"C1": 0.03, "C5": 0.48, "O6": -1.35, "C7": -0.04, "C9": -0.08, "C10": 0.01, "O14": -1.34, "Si15": 2.76}, "work_function_eV": {"clean": 4.84, "with_it": 4.74}, "largest_move_of_a_slab_atom_Å": 0.28, "wavenumbers_cm-1": "62i 39 62 84 122 134 173 179 198 218 245 261 288 303 334 417 495 503 571 624 648 693 751 790 841 847 871 918 929 967 1007 1015 1033 1052 1146 1172 1282 1349 1356 1407 1413 1421 1428 1600 1761 2132 2181 2886 2916 2967 2982 3006 3035 3076", "structure_Å": "C1 0.00 0.00 2.92; H2 -0.68 0.04 2.05; H3 -0.01 0.98 3.42; H4 -0.40 -0.76 3.60; C5 1.38 -0.38 2.48; O6 1.42 -1.64 1.91; C7 2.45 0.43 2.62; H8 2.26 1.40 3.07; C9 3.88 0.24 2.20; C10 4.47 -1.13 2.53; H11 3.86 -1.94 2.10; H12 5.49 -1.24 2.13; H13 4.49 -1.26 3.63; O14 4.65 1.29 2.84; Si15 6.29 1.41 2.70; H16 7.02 0.49 3.62; H17 6.73 1.06 1.26; H18 6.64 2.83 2.98; Si(s) 1.37 -1.88 0.24; Si(s) 3.77 0.61 0.25"}}, "notes": ["SiH3OC(CH3)(CHC(CH3)(O))* is taken as it lands from the gas, with no full bond from its Si to the slab. A form with one may be much lower, and may be the one in which it lands on another face."], "run_times": ["a search for a fragment's poses with the learned potential PET-MAD (114 atoms): 1,216 s on 16 vCPUs (AMD EPYC).", "a search for a step's saddles with the learned potential PET-MAD (114 atoms): 1,848 s on 16 vCPUs (AMD EPYC).", "rev-vdW-DF2 search for a saddle and its ends in our DFT code, with the learned potential PET-MAD choosing the steps, 2 runs (114 atoms): 620 to 981 s each on 16 vCPUs (AMD EPYC, Intel Xeon).", "rev-vdW-DF2 relaxation of a slab in our DFT code (96 atoms): 34 s on 16 vCPUs (AMD EPYC).", "rev-vdW-DF2 single point on a slab in our DFT code, with a search for lower electronic states, 3 runs (96 to 114 atoms): 30 to 251 s each on 16 vCPUs (AMD EPYC).", "r²SCAN+rVV10 single point on a slab in our DFT code, with a search for lower electronic states, 2 runs (96 to 114 atoms): 138 to 320 s each on 16 vCPUs (AMD EPYC, Intel Xeon).", "optB88-vdW single point on a slab in our DFT code, with a search for lower electronic states, 2 runs (96 to 114 atoms): 26 to 81 s each on 16 vCPUs (AMD EPYC, Intel Xeon).", "RPBE single point on a slab in our DFT code, with a search for lower electronic states, 2 runs (96 to 114 atoms): 19 to 79 s each on 16 vCPUs (AMD EPYC, Intel Xeon).", "searches for saddles and their ends with a learned potential, and not DFT (114 atoms): 34 s on one shared H100.", "rev-vdW-DF2 force constants of an adsorbate by finite differences in our DFT code, 3 runs (114 atoms): 703 to 2,020 s each on 16 vCPUs (AMD EPYC, Intel Xeon)."]}